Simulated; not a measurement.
{"formula": "Y3RhIrPtZn3", "space_group": "P-6", "property": "relaxed structure and formation energy", "method": {"name": "r²SCAN", "program": "our DFT code", "known_error": "On alloys and other crystals with few anions or none in our tests, it missed measured formation enthalpies by 0.05 eV per atom and volumes by 1.5% on average. Its competing phases and elements may have used one too. Put on one zero, their energies agreed within 0.13 meV per atom in nine of ten, but about one magnetic run in fifty ended in another state."}, "notes": ["A learned potential took the relaxation's first steps, and DFT finished it. No distortion of lower symmetry was looked for, except any that an order of spins or orbitals brings, so the crystal may be unstable against one.", "The values with spin–orbit coupling rest on a further run, with no atom moved. All the others leave it out. In our tests on six compounds, our DFT code and VASP differed by 0.01 eV per atom on average in the coupling's effect on the formation energy.", "The hull is built from a list of measured and predicted phases of these elements, in the same method. Most of those were relaxed by a learned potential and then loosely by DFT, which in a few left the potential's cell as it was.", "In our tests the cohesive energies of 22 transition metals missed by 0.4 eV per atom on average, and a compound carries its elements' errors in proportion.", "The states at the Fermi level are averaged over about 0.1 eV.", "Our list of phases has no other structure of this formula, so none was compared."], "values": {"formation_energy_eV_per_atom": -0.842, "energy_above_hull_meV_per_atom": 6, "cohesive_energy_eV_per_atom": 4.73, "band_gap_eV": 0.0, "states_at_fermi_level_per_eV_per_atom": 0.56, "unenhanced_sommerfeld_coefficient_mJ_per_K2_per_mol_of_atoms": 1.32, "density_g_per_cm3": 9.22, "volume_Å3_per_atom": 19.07, "magnetic_order": "none", "formation_energy_with_spin_orbit_eV_per_atom": -0.826, "band_gap_with_spin_orbit_eV": 0.0, "states_at_fermi_level_with_spin_orbit_per_eV_per_atom": 0.56, "dimensions_of_bonding": 3, "is_polar": false, "nearest_neighbours_Å": {"Rh–Zn": 2.61, "Ir–Zn": 2.74, "Pt–Zn": 2.77, "Y–Ir": 2.88}, "neighbours": {"Y": "2 Ir at 2.88 Å, 1 Rh at 2.89 Å, 2 Pt at 2.94 Å and 6 Zn (2 at 3.14, 2 at 3.17 and 2 at 3.22 Å)", "Rh": "6 Zn at 2.61 Å and 3 Y at 2.89 Å", "Ir": "3 Zn at 2.74 Å and 6 Y at 2.88 Å", "Pt": "3 Zn at 2.77 Å and 6 Y at 2.94 Å", "Zn": "2 Rh at 2.61 Å, 1 Ir at 2.74 Å, 1 Pt at 2.77 Å, 2 Zn at 3.03 Å and 6 Y (2 at 3.14, 2 at 3.17 and 2 at 3.22 Å)"}, "shortest_distances_of_other_pairs_Å": {"Y–Y": 3.7, "Rh–Rh": 3.87, "Ir–Ir": 3.87, "Pt–Pt": 3.87}, "lowest_mixture_of_other_formulas": [{"formula": "YIrZn", "space_group": "Pnma", "share_of_atoms": 0.333, "formation_energy_eV_per_atom": -0.75, "structure_is_by_analogy": true}, {"formula": "YPtZn", "space_group": "Pnma", "share_of_atoms": 0.333, "formation_energy_eV_per_atom": -1.04, "structure_is_by_analogy": true}, {"formula": "YRhZn", "space_group": "Pnma", "share_of_atoms": 0.333, "formation_energy_eV_per_atom": -0.753, "structure_is_from": "the Materials Project"}], "energy_above_that_mixture_meV_per_atom": 6}, "structure": {"cell": {"a": 7.154, "c": 3.872}, "sites": [["Y", "3j", 0.0063, 0.4076, 0], ["Rh", "1a", 0, 0, 0], ["Ir", "1d", "1/3", "2/3", 0.5], ["Pt", "1f", "2/3", "1/3", 0.5], ["Zn", "3k", 0.0039, 0.7571, 0.5]], "relaxed_in": "r²SCAN", "before_relaxation": {"source": "a calculated one from the Open Quantum Materials Database", "space_group": "P-6", "cell": {"a": 7.219, "c": 3.876}, "sites": [["Y", "3j", 0.0066, 0.4062, 0], ["Rh", "1a", 0, 0, 0], ["Ir", "1d", "1/3", "2/3", 0.5], ["Pt", "1f", "2/3", "1/3", 0.5], ["Zn", "3k", 0.0023, 0.7533, 0.5]]}}, "notes_on_the_results": {"notes": ["The formation energy is relative to hcp Y (ferromagnetic in r²SCAN, unlike the real metal; the moments lower it by about 40 meV per atom), fcc Rh, fcc Ir, fcc Pt and hcp Zn.", "No lower state came from starting with parallel or opposed spins."]}, "run_times": {"relaxation_and_ground_state": ["The learned potential PET-MAD, first guess at the structure, which DFT may not use (9 atoms): 10 s on 4 vCPUs (AMD EPYC).", "Our DFT code, r²SCAN single point, 9 runs (9 atoms): from 9 s (250 k-points, light settings) to 29 s (637 k-points) on 4 vCPUs (AMD EPYC), summing to 2.7 min.", "Our DFT code, r²SCAN single point, 5 runs (spin-polarised, light settings): from 18 s (9 atoms, 225 k-points) to 45 s (18 atoms, 162 k-points) on 16 vCPUs (AMD EPYC), summing to 2.7 min.", "Our DFT code, r²SCAN relaxation (9 atoms, 270 k-points, 4 steps): 15 s on 16 vCPUs (AMD EPYC).", "Our DFT code, r²SCAN single point with band energies (9 atoms, 360 k-points, bands at 161 k-points): 17 s on 16 vCPUs (AMD EPYC).", "Our DFT code, r²SCAN single point with density of states (9 atoms, 128 k-points, 1,024-point k-mesh for the density of states): 28 s on 4 vCPUs (AMD EPYC).", "Our DFT code, r²SCAN+SOC single point with density of states (9 atoms, 128 k-points, 1,024-point k-mesh for the density of states): 34 s on 16 vCPUs (AMD EPYC).", "Together these used 74 vCPU-minutes."]}}